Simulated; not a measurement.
{"formula": "KGdMnS3", "space_group": "Cmcm", "property": "orbital make-up of the electronic states", "method": {"name": "r²SCAN+rVV10, with Löwdin's projections of the states", "program": "our DFT code", "known_error": "In our tests on 61 crystals, our DFT code and VASP agreed within 0.05 eV on a centre and 1 point on a share nine times in ten, but another choice of orbitals often changes a share by 10 to 60% of itself, and typically moves a centre by 0.1 eV, or by 0.3 for an early metal's d and 0.7 for a metal's p."}, "notes": ["Our DFT code projects the states on free atoms' orbitals, made orthogonal by Löwdin's method, and our own script averages over energy, so counts and shares are approximate.", "A shell's centre is the mean energy of the middle 80% of its filled states, over all its element's atoms, and its marks are the means around their 10% and 90% points. Its count includes its share of the bonds, so a formally empty shell has one too.", "r²SCAN puts Gd's filled 4f states about 3 eV too high, and its empty ones too low.", "Energies are from the valence-band top, and states are counted down to −12 eV, or −17 for K 3p, Gd 5d and S 3p. A shell may have gaps between its marks, so its centre is a mean and needn't be a level. Weight in a distant band can pull a mark far out, and the centre too.", "The shares of the highest filled and the lowest empty state are means over any states that are degenerate with them. Those within 0.3 eV can differ, since a flatter band nearby can outweigh that state.", "The rest of the states lies in shells that aren't named, such as most elements' outer s, or in no orbital, as between the atoms. Most metals' empty p shells aren't projected on, so their neighbours' counts and shares take in part of that weight.", "The d shell of Gd is wide enough to take in part of the neighbours' states, so its weight in the filled states can be too high.", "These states are calculated without spin–orbit coupling, which would split Gd 4f.", "The remaining notes are on the crystal's structure and ground state.", "Without a U, the gap in r²SCAN+rVV10 of a compound with moments on an open d shell can be several times too narrow.", "r²SCAN+rVV10 can choose the wrong magnetic order, or give one to a crystal that really has none."], "values": {"filled_shells": {"K 3p": {"electrons_per_atom": 6.0, "centre_eV": -13.32, "lower_mark_eV": -13.5, "upper_mark_eV": -13.0}, "Gd 5d": {"electrons_per_atom": 1.9, "centre_eV": null, "lower_mark_eV": null, "upper_mark_eV": -1.1}, "Gd 4f": {"electrons_per_atom": 7.1, "centre_eV": -4.35, "lower_mark_eV": -4.4, "upper_mark_eV": -4.2}, "Mn 3d": {"electrons_per_atom": 5.4, "centre_eV": -2.45, "lower_mark_eV": -3.8, "upper_mark_eV": -0.5}, "S 3p": {"electrons_per_atom": 4.9, "centre_eV": -2.3, "lower_mark_eV": -3.9, "upper_mark_eV": -0.7}}, "shares_within_0.3_eV_of_the_valence_band_top_percent": {"S 3p": 61, "Mn 3d": 32, "Gd 5d": 2, "Gd 4f": 1, "the rest": 4}, "shares_within_0.3_eV_of_the_conduction_band_bottom_percent": {"Mn 3d": 43, "Gd 5d": 31, "Gd 4f": 12, "S 3p": 7, "the rest": 7}, "shares_of_the_highest_filled_state_percent": {"S 3p": 66, "Mn 3d": 27, "Gd 5d": 2, "Gd 4f": 1, "the rest": 3}, "shares_of_the_lowest_empty_state_percent": {"Mn 3d": 42, "Gd 5d": 39, "Gd 4f": 8, "S 3p": 4, "the rest": 6}}, "structure": {"cell": {"a": 4.034, "b": 13.836, "c": 10.714}, "sites": [["K", "4c", 0, 0.2575, 0.25], ["Gd", "4a", 0, 0, 0], ["Mn", "4c", 0, 0.5366, 0.25], ["S", "4c", 0, 0.9391, 0.25], ["S", "8f", 0, 0.3728, 0.5655]], "relaxed_in": "r²SCAN+rVV10", "starting_structure": "a calculated one from the Open Quantum Materials Database"}, "ground_state": {"method": "r²SCAN+rVV10", "program": "our DFT code", "energy_above_hull_meV_per_atom": 36, "magnetic_order": "antiferromagnetic"}, "notes_on_the_results": {"notes": ["Part of Gd 5d lies far down, among the s bands, which pull its lower mark down to −12.0 eV, and can pull its centre too, which comes out at −3.64 eV, so neither is given as a value.", "The highest energy at which K 3p holds most of the states is −13.19 eV, and the next band begins 0.20 eV above that."]}, "run_times": {"this_property": ["Our DFT code, r²SCAN+rVV10 single point with density of states (24 atoms, 48 k-points, 336-point k-mesh for the density of states, spin-polarised): 10 min on 16 vCPUs (Intel Xeon)."]}}